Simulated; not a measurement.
{"formula": "Co5PdSe12", "space_group": "C2/m", "property": "magnetic ground state among collinear orders", "method": {"name": "r²SCAN+rVV10", "program": "dft", "known_error": "On metals of V to Ni other than oxides and halides in our tests, it told rightly whether a magnet has a net moment or is an antiferromagnet in 82 of 96, made strong magnets' net moments 14% too large on average, and gave moments to 13 of 22 that have no magnetic order. Its competing phases and elements may have used any of our builds. Put on one zero, their energies agreed within 0.13 meV per atom in nine of ten, but about one magnetic run in fifty ended in another state."}, "structure": {"cell": {"a": 6.021, "b": 10.43, "c": 10.85, "beta": 100.75}, "sites": [["Co", "2a", 0, 0, 0], ["Co", "4g", 0, 0.3302, 0], ["Co", "4h", 0, 0.1666, 0.5], ["Pd", "2d", 0, 0.5, 0.5], ["Se", "4i", 0.1068, 0, 0.3772], ["Se", "4i", 0.2949, 0, 0.8846], ["Se", "8j", 0.1346, 0.3242, 0.3773], ["Se", "8j", 0.2064, 0.1664, 0.1177]], "relaxed_in": "r²SCAN+rVV10", "starting_structure": "a calculated one from the Alexandria database"}, "values": {"magnetic_order": "none", "kind_of_order_is_decided_in_this_method": true, "net_moment_μB_per_formula_unit": 0.0}, "ground_state": {"method": "r²SCAN+rVV10", "program": "dft", "energy_above_hull_meV_per_atom": 62}, "notes_on_the_results": {"notes": ["No lower state came from starting with parallel or opposed spins."]}}